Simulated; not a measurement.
{"formula": "CeRuH4", "space_group": "Cmcm", "property": "Mössbauer parameters", "of": {"nucleus": "99Ru"}, "method": {"name": "r²SCAN", "program": "dft", "known_error": "In our tests its isomer shifts missed 11 measured ones by 0.06 mm/s on average, of a range of 1.9."}, "notes": ["The parameters are for atoms at rest. Velocities are for the γ ray of 89.4 keV.", "The hyperfine field rests on the calculated magnetic order, leaves out its orbital and dipolar parts, which can be as large, and isn't given as a value. In our tests on two oxides, with parallel spins, it was 0.9 and 2.9 times the measured one.", "The isomer shift is against Ru metal, from the density at the nucleus by a straight line that is fitted to the measured shifts of 11 sites. Four of those are complex ions, which we calculated in salts of our own choice. We haven't compared this nucleus's calculated couplings with measured ones.", "Spin–orbit coupling is left out, which can move the gradients at and beside Ce. In our tests it moved some heavy elements' by next to nothing, and Bi's in Bi₂Se₃ by over half.", "The remaining notes are on the crystal's structure and ground state.", "r²SCAN leaves the 4f electron of trivalent Ce at the Fermi level, which can make an insulator a metal. A partly filled 4f shell has several states in r²SCAN, and a calculation can end in one that is up to 0.1 eV per atom above the lowest.", "r²SCAN can give a metal moments that are too large, or that the real one lacks, and can choose the wrong order."], "caution": "Some of these results are doubtful; see the notes after them.", "structure": {"cell": {"a": 3.927, "b": 12.286, "c": 4.971}, "sites": [["Ce", "4c", 0, 0.371, 0.25], ["Ru", "4c", 0, 0.0978, 0.25], ["H", "4a", 0, 0, 0], ["H", "4c", 0, 0.5951, 0.25], ["H", "8f", 0, 0.194, 0.0095]], "relaxed_in": "r²SCAN", "starting_structure": "a calculated one from the Alexandria database"}, "values": {"sites": {"Ru": {"isomer_shift_mm_per_s": -0.33, "quadrupole_coupling_mm_per_s": null, "contact_hyperfine_field_T": null}}}, "ground_state": {"method": "r²SCAN", "program": "dft", "energy_above_hull_meV_per_atom": 10, "magnetic_order": "ferromagnetic", "kind_of_order_is_decided_in_this_method": false}, "notes_on_the_results": {"notes": ["At Ru the quadrupole coupling comes out as 0.21 mm/s in size. That isn't given as a value, since a coarser mesh of k-points changes it by 0.07 mm/s.", "At Ru the calculation gives a contact hyperfine field of −0.9 T, counted as positive along the crystal's net spin moment.", "The remaining notes are on the crystal's structure and ground state.", "The crystal lies 10 meV per atom above another structure of this formula, one from Alexandria in space group Cmcm, which starts out like this one and relaxes to a lower minimum.", "The magnetic order is undecided, since the states that were compared may fill their orbitals differently.", "An earlier run with moments ended about 11 meV per atom below the ground state that is given, in a state of the electrons that the final runs didn't find again. So the crystal's energy is probably too high by about that, and the differences between its magnetic orders are in doubt."]}, "run_times": {"this_property": ["r²SCAN single point with electric field gradients, 2 runs (12 atoms, spin-polarised): 49 s (756 k-points) and 2.3 min (1,600 k-points) on 16 vCPUs (Intel Xeon)."]}}